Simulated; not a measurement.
{"formula": "LiHoO2", "space_group": "P2_1/c", "property": "orbital make-up of the electronic states", "method": {"name": "r²SCAN, with Löwdin's projections of the states", "program": "our DFT code", "known_error": "In our tests on 61 crystals, our DFT code and VASP agreed within 0.05 eV on a centre and 1 point on a share nine times in ten, but another choice of orbitals often changes a share by 10 to 60% of itself, and typically moves a centre by 0.1 eV, or by 0.3 for an early metal's d and 0.7 for a metal's p."}, "notes": ["Our DFT code projects the states on free atoms' orbitals, made orthogonal by Löwdin's method, and our own script averages over energy, so counts and shares are approximate.", "A shell's centre is the mean energy of the middle 80% of its filled states, over all its element's atoms, and its marks are the means around their 10% and 90% points. Its count includes its share of the bonds, so a formally empty shell has one too.", "What a shell has below the lowest energy that is counted, as in the 2s bands of N, O and F, is left out, so its count can be short.", "Energies are from the valence-band top, and states are counted down to −12 eV. A shell may have gaps between its marks, so its centre is a mean and needn't be a level. Weight in a distant band can pull a mark far out, and the centre too.", "The shares of the highest filled and the lowest empty state are means over any states that are degenerate with them. Those within 0.3 eV can differ, since a flatter band nearby can outweigh that state.", "The d shell of Ho is wide enough to take in part of the neighbours' states, so its weight in the filled states can be too high.", "The remaining notes are on the crystal's structure and ground state.", "A real form can lie above another if it is made at high pressure or temperature. DFT can also misrank two forms, as r²SCAN puts rutile above anatase, and hcp Co above bcc.", "Ho is calculated as trivalent, with its 4f electrons held in the core, so their moment and levels are left out. Its PAW file is pslibrary's, regenerated with an added f projector that was set by agreement with VASP.", "The gap in r²SCAN is usually too narrow, but the 4f levels that are left out, above all Pr's and Tb's, can really lie inside a wide gap, and make the real one narrower still."], "caution": "Some of these results are doubtful; see the notes after them.", "structure": {"cell": {"a": 6.144, "b": 6.086, "c": 6.236, "beta": 119.42}, "sites": [["Li", "4e", 0.2062, 0.157, 0.432], ["Ho", "4e", 0.2676, 0.6311, 0.5231], ["O", "4e", 0.0474, 0.6079, 0.7364], ["O", "4e", 0.4869, 0.1742, 0.1509]], "relaxed_in": "r²SCAN", "starting_structure": "a calculated one from the Materials Project"}, "values": {"filled_shells": {"Ho 5d": {"electrons_per_atom": 1.3, "centre_eV": -2.05, "lower_mark_eV": -2.8, "upper_mark_eV": -1.1}, "O 2p": {"electrons_per_atom": 5.0, "centre_eV": -1.44, "lower_mark_eV": -2.6, "upper_mark_eV": -0.4}}, "shares_within_0.3_eV_of_the_valence_band_top_percent": {"O 2p": 95, "Ho 5d": 1, "the rest": 3}, "shares_within_0.3_eV_of_the_conduction_band_bottom_percent": {"O 2p": 3, "Ho 5d": 1, "the rest": 96}, "shares_of_the_highest_filled_state_percent": {"O 2p": 96, "Ho 5d": 1, "the rest": 3}, "shares_of_the_lowest_empty_state_percent": {"Ho 5d": 1, "the rest": 99}}, "ground_state": {"method": "r²SCAN", "program": "our DFT code", "energy_above_hull_meV_per_atom": 13, "magnetic_order_without_4f_moments": "none"}, "notes_on_the_results": {"notes": ["The rest of the states lies in shells that aren't named, such as most elements' outer s, or in no orbital, as between the atoms. At the conduction-band bottom it is so large that the named shells are a poor description. Most metals' empty p shells aren't projected on, so their neighbours' counts and shares take in part of that weight.", "The remaining notes are on the crystal's structure and ground state.", "The crystal lies 13 meV per atom above another structure of this formula, one built by analogy with a form of LiDyO₂, in space group Pnma."]}, "run_times": {"this_property": ["Our DFT code, r²SCAN single point with density of states (16 atoms, 100 k-points, 990-point k-mesh for the density of states): 26 s on 16 vCPUs (AMD EPYC)."]}}